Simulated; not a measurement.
{"layers_of": "Cl", "formula": "Cl", "series": "Only the coverage changes.", "face": "Mo₅Si₃(110)", "about": "Part of a network of reactions for the thermal atomic layer deposition of Mo5Si3 on itself. The slab was cut from the crystal at rev-vdW-DF2's lattice (a = 9.661, c = 4.905 Å), and is 6.8 Å thick, with its lowest 39% of atoms held and Si outermost. In rev-vdW-DF2 it had the lowest surface energy of 18 endings of 3 low-index faces that aren't polar, each in its smallest cell, at chemical potentials midway between those of the film's equilibria with its two neighbouring solids. In rev-vdW-DF2's tests of this slab with Cl, CO and an adatom, a finer k-mesh than the energies' moved an energy of adsorption by up to 0.01 eV (0.7%), a wider cell (where the site was the same) by 0.010 eV (0.5%), and more held layers by 0.11 eV (5.8%), where the percentages are of those energies' mean size.", "method": "Plane-wave PAW DFT in our DFT code. rev-vdW-DF2 made the structures and vibrations, from starts that learned potentials proposed, and r²SCAN+rVV10, optB88-vdW and RPBE are single points on those structures. optB88-vdW is close kin to rev-vdW-DF2, so their agreement shows little. RPBE has no dispersion, so it binds large fragments too weakly, to the slab and to each other. A star marks what is adsorbed. Energies are electronic, with no zero-point energy unless they say so. PET-MAD ran with D3 dispersion. The slab is Mo30Si24, with its lowest 21 atoms held, in a cell of 1.01 nm² by 22.5 Å, with a dipole correction. Its k-mesh is 2×2 shifted for structures and 3×3 for energies, which are extrapolated from a Gaussian smearing of 0.2 eV. Each energy had a search for lower electronic states. rev-vdW-DF2's also tested for a magnet, and the other methods have spin only where it found one. Each layer is the lowest that was found with every copy whole and touching the slab, and with no atom of the slab over about 1.8 Å from its site. It has to repeat with the cell, so an order that doesn't fit is missed. Copies may not come within bonding distance, of about 1.25 single bonds, except by metal, Si or B atoms, or as bare P. Nothing here tests a layer against breaking up, or against a compound of the film.", "known_errors": ["Against 9 binding energies of H, O and small molecules on Ru, Rh and Ir, derived from measurements, the mean absolute error was 0.33 eV (29% of the mean size) in rev-vdW-DF2, 0.49 (43%) in r²SCAN+rVV10, 0.33 (29%) in optB88-vdW and 0.29 (25%) in RPBE. In rev-vdW-DF2, all of them were too strong. RPBE's error is mostly that of NH₃ and two alkanes, which it binds too weakly or not at all. In rev-vdW-DF2, 7 differences between them of over 0.2 eV (0.61 on average) were 25% off, and 100% had the right sign. So rev-vdW-DF2 missed our pass mark (0.2 eV and 25%, with differences under 50% off and 85% right in sign). Trends between faces are barely tested. No measured case had a halogen, a precursor or a large ligand, or was on Mo or a compound.", "Against the 7 densest layers seen in vacuum on Ru and Rh, the mean absolute error was 0.10 of a layer (17% of the mean size) in rev-vdW-DF2, 0.14 (23%) in r²SCAN+rVV10, 0.10 (17%) in optB88-vdW and 0.08 (14%) in RPBE. Ours end where one more molecule binds by under 30 kT, partly at assumed temperatures, and Cl's and Br's were 56% and 31% too dense in rev-vdW-DF2, though slow sticking may limit the measured ones. Against 2 measured falls of binding with coverage on Ru, the mean absolute error was 0.18 eV (41% of the mean size) in rev-vdW-DF2, 0.15 (34%) in r²SCAN+rVV10, 0.18 (40%) in optB88-vdW and 0.07 (16%) in RPBE. So rev-vdW-DF2 met our pass mark (20% in the layers, and 0.2 eV and 50% in the falls). No measured case was of a large ligand, or on Mo or a compound.", "For 42 random fragments and faces, a search twice as long from another seed differed by 0.010 eV a copy on average over 216 counts (4% of their mean change with coverage), and 0.24 at worst, where no atom of the slab had moved by over 0.8 Å. Where one had, it was 0.037 eV a copy on average over 69 counts (11% of their mean change with coverage), and 0.23 at worst.", "In 54 random cases with no spin in the narrower cells, VASP's r²SCAN+rVV10 gave the changes in a copy's mean energy with coverage within 0.011 eV of this program's on average (2.4% of their mean size), and 0.05 eV at worst."], "search": "At each count the learned potential PET-MAD began 64 to 80 relaxations, of ordered and random arrangements and of changes to the lowest. Another learned potential also ranked the lowest, with short anneals. DFT relaxed up to 4 of each count, and a lower one may exist.", "reaction": "½ Cl2(g) → Cl*", "how_to_read": "A further copy's energy is the mean for those added since the row before. Structures have z from the clean slab's highest atom. Only the last listed copy vibrates, with everything else still, and it needn't be a typical one.", "clean_face_in_rev-vdW-DF2": {"sides_Å": [[10.04, 0.0], [-0.74, 10.01]], "repeats_of_its_smallest_cell": 3, "work_function_eV": 4.92, "highest_atoms_Å": "Mo 1.76 9.10 -2.03; Mo 5.35 5.76 -2.03; Mo 8.95 2.43 -2.03; Mo 5.74 2.58 -2.03; Mo 8.59 9.25 -2.03; Mo 2.15 5.92 -2.03; Si 4.12 0.83 -0.90; Si 6.97 7.51 -0.90; Si 0.53 4.17 -0.90; Mo 3.24 3.49 -1.02; Mo 6.84 0.16 -1.02; Mo -0.35 6.83 -1.02; Mo 1.40 1.51 -1.02; Mo 4.26 8.19 -1.02; Mo 7.85 4.85 -1.02; Si 0.16 9.18 0.00; Si 3.75 5.84 0.00; Si 7.34 2.50 0.00; Si 1.95 7.51 0.00; Si 5.55 4.17 0.00; Si 9.14 0.83 0.00"}, "layers": [{"copies": 1, "per_nm²": 1.0, "each_further_copy_eV": {"rev-vdW-DF2": -2.47, "r²SCAN+rVV10": -2.64, "optB88-vdW": -2.5, "RPBE": -2.05, "range": "0.59 eV, 24% of their mean size (0.17 eV without RPBE)", "signs": "agree"}, "in_rev-vdW-DF2": {"copies_by_their_bonds": {"Cl to 2 Mo": 1}, "bonds_to_the_slab_Å": {"Cl–Mo": "2.48"}, "mean_bader_charge_e": -0.55, "work_function_eV": 4.98, "largest_move_of_a_slab_atom_Å": 0.14, "the_last_copy's_wavenumbers_cm-1": "90 175 268", "structure_Å": "Cl 2.32 2.50 1.19"}}, {"copies": 2, "per_nm²": 2.0, "each_further_copy_eV": {"rev-vdW-DF2": -2.43, "r²SCAN+rVV10": -2.59, "optB88-vdW": -2.46, "RPBE": -2.0, "range": "0.59 eV, 25% of their mean size (0.16 eV without RPBE)", "signs": "agree"}, "mean_of_all_copies_eV": {"rev-vdW-DF2": -2.45, "r²SCAN+rVV10": -2.61, "optB88-vdW": -2.48, "RPBE": -2.03}, "in_rev-vdW-DF2": {"copies_by_their_bonds": {"Cl to 2 Mo": 2}, "bonds_to_the_slab_Å": {"Cl–Mo": "2.48"}, "to_the_nearest_other_copy_Å": "4.91", "mean_bader_charge_e": -0.54, "work_function_eV": 5.03, "largest_move_of_a_slab_atom_Å": 0.17, "the_last_copy's_wavenumbers_cm-1": "91 173 268", "structure_Å": "Cl 2.33 2.50 1.20; Cl 8.77 5.84 1.20"}}, {"copies": 3, "per_nm²": 3.0, "each_further_copy_eV": {"rev-vdW-DF2": -2.37, "r²SCAN+rVV10": -2.53, "optB88-vdW": -2.4, "RPBE": -1.95, "range": "0.58 eV, 25% of their mean size (0.16 eV without RPBE)", "signs": "agree"}, "mean_of_all_copies_eV": {"rev-vdW-DF2": -2.42, "r²SCAN+rVV10": -2.58, "optB88-vdW": -2.45, "RPBE": -2.0}, "in_rev-vdW-DF2": {"copies_by_their_bonds": {"Cl to 2 Mo": 3}, "bonds_to_the_slab_Å": {"Cl–Mo": "2.48"}, "to_the_nearest_other_copy_Å": "4.90", "mean_bader_charge_e": -0.54, "work_function_eV": 5.06, "largest_move_of_a_slab_atom_Å": 0.16, "the_last_copy's_wavenumbers_cm-1": "93 172 268", "structure_Å": "Cl 5.18 9.17 1.21; Cl 2.33 2.50 1.21; Cl 8.77 5.84 1.21"}}, {"copies": 5, "per_nm²": 5.0, "each_further_copy_eV": {"rev-vdW-DF2": -1.95, "r²SCAN+rVV10": -2.1, "optB88-vdW": -1.97, "RPBE": -1.65, "range": "0.45 eV, 23% of their mean size (0.15 eV without RPBE)", "signs": "agree"}, "mean_of_all_copies_eV": {"rev-vdW-DF2": -2.23, "r²SCAN+rVV10": -2.39, "optB88-vdW": -2.26, "RPBE": -1.86}, "in_rev-vdW-DF2": {"copies_by_their_bonds": {"Cl to 2 Mo": 3, "Cl to 1 Si": 2}, "bonds_to_the_slab_Å": {"Cl–Mo": "2.48 to 2.49", "Cl–Si": "2.11"}, "to_the_nearest_other_copy_Å": "3.76 to 4.82", "mean_bader_charge_e": -0.59, "work_function_eV": 5.42, "largest_move_of_a_slab_atom_Å": 0.18, "the_last_copy_is_bonded": "Cl to 2 Mo", "the_last_copy's_wavenumbers_cm-1": "94 176 274", "structure_Å": "Cl 2.39 2.45 1.17; Cl 5.18 9.18 1.19; Cl 0.16 9.18 2.24; Cl 5.55 4.17 2.24; Cl 8.71 5.90 1.17"}}, {"copies": 6, "per_nm²": 6.0, "each_further_copy_eV": {"rev-vdW-DF2": -1.84, "r²SCAN+rVV10": -1.96, "optB88-vdW": -1.88, "RPBE": -1.56, "range": "0.40 eV, 22% of their mean size (0.12 eV without RPBE)", "signs": "agree"}, "mean_of_all_copies_eV": {"rev-vdW-DF2": -2.17, "r²SCAN+rVV10": -2.32, "optB88-vdW": -2.2, "RPBE": -1.81}, "in_rev-vdW-DF2": {"copies_by_their_bonds": {"Cl to 1 Si": 3, "Cl to 2 Mo": 3}, "bonds_to_the_slab_Å": {"Cl–Mo": "2.48", "Cl–Si": "2.11"}, "to_the_nearest_other_copy_Å": "3.79", "mean_bader_charge_e": -0.61, "work_function_eV": 5.58, "largest_move_of_a_slab_atom_Å": 0.18, "the_last_copy_is_bonded": "Cl to 1 Si", "the_last_copy's_wavenumbers_cm-1": "60 99 312", "structure_Å": "Cl 7.34 2.50 2.25; Cl 3.75 5.84 2.25; Cl 5.17 9.18 1.17; Cl 2.32 2.50 1.17; Cl 8.77 5.84 1.17; Cl 0.15 9.18 2.25"}}, {"copies": 7, "per_nm²": 7.0, "each_further_copy_eV": {"rev-vdW-DF2": -1.56, "r²SCAN+rVV10": -1.7, "optB88-vdW": -1.57, "RPBE": -1.11, "range": "0.59 eV, 40% of their mean size (0.14 eV without RPBE)", "signs": "agree"}, "mean_of_all_copies_eV": {"rev-vdW-DF2": -2.08, "r²SCAN+rVV10": -2.23, "optB88-vdW": -2.11, "RPBE": -1.71}, "in_rev-vdW-DF2": {"copies_by_their_bonds": {"Cl to 1 Si": 4, "Cl to 2 Mo": 3}, "bonds_to_the_slab_Å": {"Cl–Mo": "2.48", "Cl–Si": "2.12"}, "to_the_nearest_other_copy_Å": "3.29 to 3.90", "mean_bader_charge_e": -0.61, "work_function_eV": 5.56, "largest_move_of_a_slab_atom_Å": 0.18, "the_last_copy_is_bonded": "Cl to 2 Mo", "the_last_copy's_wavenumbers_cm-1": "90 171 271", "structure_Å": "Cl 6.85 2.59 2.20; Cl 2.27 2.55 1.16; Cl 1.83 7.99 2.20; Cl 5.18 9.18 1.13; Cl 4.23 5.75 2.20; Cl 8.53 10.38 2.20; Cl 8.82 5.79 1.16"}}, {"copies": 9, "per_nm²": 9.0, "each_further_copy_eV": {"rev-vdW-DF2": -1.04, "r²SCAN+rVV10": -1.12, "optB88-vdW": -1.07, "RPBE": -0.46, "range": "0.66 eV, 72% of their mean size (0.08 eV without RPBE)", "signs": "agree"}, "mean_of_all_copies_eV": {"rev-vdW-DF2": -1.85, "r²SCAN+rVV10": -1.98, "optB88-vdW": -1.88, "RPBE": -1.43}, "in_rev-vdW-DF2": {"copies_by_their_bonds": {"Cl to 1 Si": 6, "Cl to 2 Mo": 3}, "bonds_to_the_slab_Å": {"Cl–Mo": "2.47 to 2.48", "Cl–Si": "2.13"}, "to_the_nearest_other_copy_Å": "3.20 to 3.36", "mean_bader_charge_e": -0.61, "work_function_eV": 5.78, "largest_move_of_a_slab_atom_Å": 0.25, "the_last_copy_is_bonded": "Cl to 2 Mo", "the_last_copy's_wavenumbers_cm-1": "104 189 277", "structure_Å": "Cl 1.66 6.38 2.05; Cl 5.25 3.04 2.05; Cl 8.85 -0.30 2.05; Cl 4.86 6.22 2.05; Cl 8.45 2.88 2.05; Cl 1.26 9.56 2.05; Cl 4.90 9.44 1.07; Cl 8.49 6.10 1.07; Cl 2.05 2.76 1.07"}}, {"copies": 10, "per_nm²": 9.9, "each_further_copy_eV": {"rev-vdW-DF2": -0.39, "r²SCAN+rVV10": -0.54, "optB88-vdW": -0.27, "RPBE": 0.59, "range": "1.13 eV, 253% of their mean size (0.27 eV without RPBE)", "signs": "differ, but only by RPBE's"}, "mean_of_all_copies_eV": {"rev-vdW-DF2": -1.7, "r²SCAN+rVV10": -1.84, "optB88-vdW": -1.72, "RPBE": -1.23}, "in_rev-vdW-DF2": {"copies_by_their_bonds": {"Cl to 1 Si": 5, "Cl to 2 Mo": 2, "Cl to 1 Mo and 1 Si": 2, "Cl to 2 Mo and 1 Si": 1}, "bonds_to_the_slab_Å": {"Cl–Mo": "2.46 to 2.60", "Cl–Si": "2.12 to 2.29"}, "to_the_nearest_other_copy_Å": "2.95 to 3.11", "mean_bader_charge_e": -0.61, "work_function_eV": 5.44, "largest_move_of_a_slab_atom_Å": 0.25, "the_last_copy_is_bonded": "Cl to 1 Si", "the_last_copy's_wavenumbers_cm-1": "112 160 298", "structure_Å": "Cl 4.78 9.55 1.05; Cl 1.43 3.34 0.77; Cl 7.55 2.82 2.20; Cl 9.13 5.50 1.04; Cl 2.10 0.37 1.39; Cl 9.17 0.18 2.13; Cl 4.40 5.86 2.13; Cl 4.44 2.88 1.39; Cl 6.98 7.50 1.32; Cl 1.65 7.28 2.20"}}, {"copies": 11, "per_nm²": 10.9, "mean_of_all_copies_eV": {"rev-vdW-DF2": -1.61, "r²SCAN+rVV10": -1.73, "optB88-vdW": -1.63, "RPBE": -1.12}, "in_rev-vdW-DF2": {"copies_by_their_bonds": {"Cl to 1 Si": 5, "Cl to 2 Mo": 2, "Cl to 1 Mo and 1 Si": 2, "Cl to 2 Si": 1, "Cl to 2 Mo and 1 Si": 1}, "bonds_to_the_slab_Å": {"Cl–Mo": "2.45 to 2.61", "Cl–Si": "2.07 to 2.39"}, "to_the_nearest_other_copy_Å": "2.93 to 3.20", "mean_bader_charge_e": -0.63, "work_function_eV": 5.39, "largest_move_of_a_slab_atom_Å": 1.4, "the_last_copy_is_bonded": "Cl to 1 Si", "the_last_copy's_wavenumbers_cm-1": "140 154 346", "structure_Å": "Cl 2.24 5.18 2.41; Cl -0.73 10.07 2.06; Cl 7.06 1.66 2.16; Cl 8.75 5.93 1.13; Cl 4.59 6.94 1.21; Cl 1.86 8.32 2.13; Cl 5.56 4.28 2.26; Cl 4.24 9.96 0.70; Cl 6.97 8.63 0.94; Cl 2.75 2.21 1.07; Cl 9.88 3.19 2.31"}}, {"copies": 15, "per_nm²": 14.9, "mean_of_all_copies_eV": {"rev-vdW-DF2": -1.1, "r²SCAN+rVV10": -1.18, "optB88-vdW": -1.11, "RPBE": -0.53}, "in_rev-vdW-DF2": {"copies_by_their_bonds": {"Cl to 1 Si": 6, "Cl to 2 Mo and 1 Si": 3, "Cl to 1 Mo and 1 Si": 3, "Cl to 1 Mo": 3}, "bonds_to_the_slab_Å": {"Cl–Mo": "2.45 to 2.50", "Cl–Si": "2.11 to 2.23"}, "to_the_nearest_other_copy_Å": "2.82 to 3.05", "mean_bader_charge_e": -0.61, "work_function_eV": 5.72, "largest_move_of_a_slab_atom_Å": 1.01, "the_last_copy_is_bonded": "Cl to 1 Mo", "the_last_copy's_wavenumbers_cm-1": "191 229 266", "structure_Å": "Cl -0.26 5.12 0.56; Cl 9.11 8.02 1.08; Cl 6.18 8.45 0.56; Cl 4.61 6.66 2.83; Cl 8.20 3.32 2.83; Cl 5.16 3.68 2.21; Cl 1.56 7.02 2.21; Cl 8.75 0.35 2.21; Cl 6.26 1.35 1.07; Cl 2.67 4.69 1.08; Cl 0.74 2.52 1.43; Cl 3.59 9.20 1.44; Cl 3.33 1.78 0.56; Cl 1.01 10.00 2.84; Cl 7.19 5.86 1.43"}}], "denser_layers": "With 16 copies PET-MAD's relaxations left no such layer: two copies came within bonding distance (13 starts); one of the slab's atoms left its site (13 starts); a copy rose out of contact with the slab (6 starts). DFT didn't try that count. So the last row is where the search ended, and a real layer may saturate before or after it.", "lower_structures": ["In rev-vdW-DF2, with 11 in the cell, a start in which one of the slab's atoms left its site ended 0.33 eV a cell lower, so that layer is at best metastable."], "whether_the_methods_agree_on_further_copies": {"margin_eV": 0.05, "on_each_member's_sign": {"agree": 7, "disagree": 1}, "on_each_pair's_order": {"agree": 27, "disagree": 0, "too_close_to_tell": 1}}, "doubts": ["Some of these results are doubtful; see the notes after them."], "notes_on_the_results": {"doubts": ["With 11, 15 in the cell, atoms of the slab move by up to 1.4 Å, which the listed structures don't show. So those energies include a lifting of atoms or a rebuilding of the face, which wasn't searched for itself. They can lie several eV a cell above the lowest, so no further copy's energy is listed between such a row and the next."]}, "run_times": ["a search for a fragment's layers with the learned potential PET-MAD (72 atoms): 2,919 s on 16 vCPUs (Intel Xeon).", "anneals by molecular dynamics, and relaxations with a learned potential, and not DFT, 10 runs (55 to 69 atoms): 84 to 116 s each on one shared H100.", "relaxations with a learned potential, and not DFT, 10 runs (55 to 69 atoms): 1 to 2 s each on one shared H100.", "rev-vdW-DF2 relaxation of a slab in our DFT code, 34 runs (54 to 69 atoms): 20 to 490 s each on 16 vCPUs (AMD EPYC, Intel Xeon).", "rev-vdW-DF2 single point on a slab in our DFT code, with a search for lower electronic states, 12 runs (54 to 69 atoms): 14 to 1,264 s each on 16 vCPUs (AMD EPYC, Intel Xeon).", "r²SCAN+rVV10 single point on a slab in our DFT code, with a search for lower electronic states, 11 runs (54 to 69 atoms): 66 to 144 s each on 16 vCPUs (AMD EPYC, Intel Xeon).", "optB88-vdW single point on a slab in our DFT code, with a search for lower electronic states, 11 runs (54 to 69 atoms): 19 to 211 s each on 16 vCPUs (AMD EPYC, Intel Xeon).", "RPBE single point on a slab in our DFT code, with a search for lower electronic states, 11 runs (54 to 69 atoms): 16 to 66 s each on 16 vCPUs (AMD EPYC, Intel Xeon).", "rev-vdW-DF2 force constants of an adsorbate by finite differences in our DFT code, 10 runs (55 to 69 atoms): 50 to 144 s each on 16 vCPUs (AMD EPYC, Intel Xeon)."]}